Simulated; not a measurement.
{"formula": "RbCl", "space_group": "Fm-3m", "property": "an insulator's gap by GW with its levels iterated, and r²SCAN's screening held", "method": {"name": "evGW₀, starting from the crystal as relaxed in r²SCAN+rVV10", "program": "VASP 6.6.1; our DFT code", "as_run": ["evGW₀, by VASP on top of our DFT code's G₀W₀, on the structure that r²SCAN+rVV10 relaxed in our DFT code, without spin–orbit coupling or phonons. The levels in G are iterated, while the orbitals and the screening stay r²SCAN's."], "by_quantity": ["band gap, least direct gap: evGW₀"], "in_general": "The quasiparticle levels are put back into the Green's function until they reproduce themselves, while the orbitals and the screening stay r²SCAN's. That suits s and p semiconductors, and fails where r²SCAN's bands are poor. Spin–orbit coupling and phonons are left out. On nine simple solids it missed measured gaps, with phonons' effect removed, by 0.1 eV on average and 0.4 at worst. Our DFT code calculates the first step and VASP the further cycles. Our own scripts extrapolate the first step in plane waves and k-points, add the cycles' change, and interpolate onto denser bands."}, "notes": ["evGW₀, by VASP on top of our DFT code's G₀W₀, on the structure that r²SCAN+rVV10 relaxed in our DFT code, without spin–orbit coupling or phonons. The levels in G are iterated, while the orbitals and the screening stay r²SCAN's."], "structure": {"cell": {"a": 6.547}, "sites": [["Rb", "4a", 0, 0, 0], ["Cl", "4b", 0.5, 0.5, 0.5]], "relaxed_in": "r²SCAN+rVV10", "starting_structure": "a measured one from the Crystallography Open Database"}, "values": {"band_gap_by_evGW₀_in_eV": 8.68, "least_direct_gap_by_evGW₀_in_eV": 8.68}, "notes_on_the_results": {"notes": ["Band gap by evGW₀: 8.68 eV, direct, at Γ.", "Between the two edge states r²SCAN gives a gap of 5.65 eV, one step of GW from it gives 8.32 and evGW₀ gives 8.68.", "One step keeps only the share Z of the correction, 0.82 at the top and 0.88 at the bottom, and iterating the levels restores part of the rest.", "Convergence: the first step is our DFT code's, extrapolated in its k-mesh and basis, with a remainder that is fitted to higher cutoffs in small cells. What the cycles add to it is VASP's, on 27 k-points with the screening cut off at 100 eV. The numerical error is about ±0.08 eV, its largest part from the first step's extrapolations."], "on_the_method": {"caveats": ["The numerical error is about ±0.08 eV, its largest part from the first step's extrapolations."], "uncertainty_of_the_calculation": {"band gap": "0.08 eV"}}}, "run_times": {"this_calculation": ["Our DFT code, G₀W₀@r²SCAN quasiparticle energies with their ground state, 6 runs (2 atoms): from 4 s (3×3×3 k-mesh, 167 bands, 100 eV screening cutoff) to 4.6 min (2×2×2 k-mesh, 1,283 bands, 400 eV screening cutoff) on 4 vCPUs (Intel Xeon), summing to 5.6 min.", "Our DFT code, r²SCAN+rVV10 single point with band energies (2 atoms, 5×5×5 k-mesh, bands at 7 k-points): 2 s on 4 vCPUs (AMD EPYC)."]}}